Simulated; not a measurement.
{"film": "Rh", "face": "Rh(100)", "precursor": "Rh(acac)(cod)", "co_reactants": ["HCOOH"], "abbreviations": {"Hacac": "acetylacetone (enol), C5H8O2", "acac": "acetylacetonate, C5H7O2", "cod": "1,5-cyclooctadiene, C8H12"}, "about": "A calculated cycle of thermal atomic layer deposition (ALD), in growth on one face of the film itself, so it says nothing of nucleation on another material. Its values are calculated, and use a measurement only where they say so. The precursor and the process may never have been tried, and volatility wasn't calculated. * marks an adsorbed species, (g) a gas and (s) a solid. Formulas show which atoms are joined, and no multiple bonds.", "caveat": "In rev-vdW-DF2's tests of this slab with Cl, CO and an adatom, a finer k-mesh than the energies' moved an energy of adsorption by up to 0.01 eV (0.6%), a wider cell (where the site was the same) by 0.007 eV (0.4%), and more held layers by 0.02 eV (1.1%), where the percentages are of those energies' mean size.", "series": ["Thermal ALD on Rh(100) with HCOOH, in which the metal's precursor changes", "Thermal ALD on Rh(100) from Rh(acac)(cod), in which the co-reactant changes", "Thermal ALD from Rh(acac)(cod) and HCOOH, in which the film or its face changes"], "conditions": "Rh(acac)(cod) at 10 Pa for 2 s, then HCOOH at 100 Pa for 10 s, each followed by 5 s in vacuum.", "method": {"slab": "The slab was cut from the crystal at rev-vdW-DF2's lattice (a = 3.811 Å), and is 7.6 Å thick, with its lowest 60% of atoms held. In rev-vdW-DF2 its surface energy is 14% above that of the lowest face that was tried, (111).", "dft": "Plane-wave PAW DFT in our DFT code. Each adsorbed fragment and each step was calculated alone on a slab about 11 to 14 Å wide. Learned potentials proposed poses and paths, and rev-vdW-DF2 gave the structures and the adsorbates' harmonic vibrations. r²SCAN+rVV10, optB88-vdW and RPBE are single points on those. optB88-vdW is close kin to rev-vdW-DF2, so their agreement shows little. RPBE has no dispersion, and can leave a molecule unbound on those structures, which acts as a false barrier to its landing, so its kinetics means little for bulky precursors.", "network": "The steps were listed by rule: the loss of each ligand, the scissions of small fragments, chosen transfers of H and of ligands, and the ways to volatile products. A step outside that list may be faster. A metal complex or silane that any of our cycles doses is taken only in the pose in which it lands, even where a step makes it on the face. Some have a form that is lower by 0.2 to about 2 eV, so such a step can be far too slow. A larger ligand breaks down only by the one or two routes that a rough search with the learned potential PET-MAD found easiest, and takes H in one order. That choice matters: for one Ru precursor, adding other cycles' carbon fragments cut the growth 7 to 600 times, and the precursor's own deposition thousands of times.", "rates": "Harmonic transition-state theory, on the adsorbates' own modes less a saddle's lowest, with those under 50 cm⁻¹ raised to that, and ideal gases with their full entropy. There's no tunnelling, and equivalent paths count once. Diffusion and a molecule's landing in its adsorbed state are assumed to have no barrier. An atom joins or leaves a solid, with no barrier, as a bare adatom. On a flat face a lone one usually lies well above the solid, so the last ligand may leave more easily at a real step or island. A metal atom can also do so with one of the face's O, as at a kink, and in a further run with one halogen. Either can give etching, which may or may not be real. Where DFT's layers of a compound film's own elements, or of Al or Zn, gather into islands, atoms also pass straight between those and the solids, which can speed etching as well as growth, though a step's values are a lone adatom's. Other atoms first have to leave theirs.", "simulation": "Our own mean-field rate equations, with 15 sites a nm² and nothing fitted to measurements, ran from the clean face for up to 100 cycles. Residues can go on building up for thousands, so even a growth that isn't marked as still changing may later fall, or stop. By-products never return, one with a metal, Si or B but no C or H leaves no faster than its vapour pressure in that functional allows (where it isn't also a reactant, and the calculated solids and 100 Pa of O2 can make it up; RPBE's is often many powers of ten above the others', and can give false etching), and the face keeps its structure. In a cycle, residues stay on top and block the face, and a solid that their chemical potentials favour is only noted. The precursor was also run by itself, on the steps that all its cycles on this face share, and once more with its metal's carbides, nitrides, oxides and phosphides free to grow and one atomic layer of the film within reach. Any carbon of its own can also become graphite, with no barrier, in a third such run, and in no other. In those three its own O, and its N except on a nitride, are crowded as its other fragments are. No other solid has a surface of its own, so the model can miss the growth of an oxide that ends a real window. The cycles ended sooner only where they repeated exactly, or were very slow to integrate. Any others are marked as still changing if their deposit varied by over 5% plus 0.005 atoms a nm² in the last 30, unless they swing. A swing's mean can depend on the time steps. Bare foreign adatoms that are under 1e-20 a site name no solid, unless the face also holds islands of them, or bare carbon chains.", "crowding": "A fragment's binding weakens as in DFT's layers of it, or of one with the same two or more atoms other than H, and steeply beyond the densest, which a small cell can make too sharp for a large ligand. Any other, and NH3, is raised by the layer's spreading pressure times its van der Waals footprint, and if it's volatile by at most its binding. Any attraction in DFT's layers is left out, unless single atoms gather into islands. A gas with a calculated vapour pressure counts as volatile above 1e-4 Pa, a sharp switch that can itself start or stop the growth. Only this cycle's own layers lend their curves, so another cycle on this face may crowd the same fragment differently. A molecule that may lie on top of the layer takes almost no room, so one that evaporates slowly can pile up past a layer. A metal complex's saddle is raised as its reactants are, and any other by the mean of its two sides. There are no hydrogen bonds between unlike species, so NH3 and H2O are hindered too much. In 5678 of our rev-vdW-DF2 calculations of a fragment or a saddle in a layer of another, made after this rule was chosen, the mean rise was 0.52 eV, and 0.80 eV by this rule, whose mean error was 0.50 eV (77% of the rises' mean size). 40% of those layers were of O, CO, Cl or F, and 75% on pure metals. A full layer can jam, since a step's products need their whole size in it, which can give a false lack of growth. Growth can be very sensitive to those sizes: making one residue 7% smaller cut one cycle's a hundredfold, and giving fragments that differ only in H their own sizes, in place of one, moved some onsets by over 200 K, in several functionals alike. The model also assumes that H crowds only H, that bare metal atoms crowd only each other, that a co-reactant's own O, N, halogen, Si, B, Al or Zn species crowd only each other (but for O beside a halide or oxide precursor), and that all the rest crowd each other. In DFT's layers those groups do crowd each other. The assumption stands in for a real layer's defects and for reactions on top of it, so the groups' amounts can add up to more than a real face holds. One further run has a single group. Where a layer was calculated in two cells, and its lone fragment binds more strongly in the wider one than in the narrower, that gain is left out, as is any smaller repulsion."}, "checks_against_measurements": ["This model missed our pass mark against published processes (70% of each outcome right, and temperatures within 50 K, better than guessing their median and 75% in order). So did an earlier version, whose cases guided its changes. It ran at its own doses, on flat faces, and is fitted to no case, but wasn't built blind to any. Growth counted, self-limited or not, at any temperature that the paper tried, unless one foreign solid stayed favoured. The figures are rev-vdW-DF2's. Its new cases are too few for a pass. Of 6 processes that grew the metal, it grew it in 3, but all of those are just old cases with one more dose. In 6 that grew an oxide or a nitride, it grew no metal, but nothing else either. For 7 precursors, its temperatures of decomposition were a mean 219 K from the published ones (42% of the absolute temperature; +162 K with its sign), or 120 K (23%; +40 K) if their carbon can become graphite, against 85 K for guessing their median. Many of the published ones are only upper bounds, and one is disputed. On the old cases, which are no test of the changes, it grew the metal in 19 of the 24 that did (RPBE in 4, and rev-vdW-DF2 in 2 if every adsorbate crowds every other), and wrongly in 3 of the 11 that didn't. It was off by 78 K (16%; +58 K) in 18 lowest reported temperatures of growth, against 47 K for guessing, and by 267 K (50%; +255 K) in 8 of decomposition, or 126 K (24%; +37 K) with graphite, against 86 K. Temperatures outside 50 to 650 °C count as those ends, and without graphite 9 of the 15 precursors didn't decompose below 650 °C. Most of the processes that grew the metal burn the ligands of Ru, Rh or Ir, and none confirms the model's growth from a chloride, or of a silicide or an aluminide.", "The model also missed our pass mark on published processes for Co, Cu, Ni, Pt, W and four nitrides, with no silicide or aluminide among them. They were listed beforehand, but the model was then changed after runs on closely related cycles, and a few weren't calculated. In rev-vdW-DF2 it grew the metal in 13 of 15 that did (7 if every adsorbate crowds every other, and 4 in RPBE), though two of those were only a Cu precursor's own decomposition. The count stayed at 13 until more of nitrogen's steps were added, which made it 14, but that came after these results had been seen, so the gain is no test. It grew the metal in just 2 of 12 more that had been set aside as poorer tests. It grew a conducting nitride in 2 of 10 that did, and only from 450 °C. Of 28 that gave an oxide, another nitride or nothing, it wrongly grew the conductor in 11 (4 with that crowding), and nothing in 14. With O₂ or O₃ as the only co-reactant, all 12 processes of Co, Cu, Ni and W really gave oxides, but it gave the metal in 7. It was off by a mean 122 K (23% of the absolute temperature; +89 K with its sign) in 11 lowest reported temperatures of growth, most of all on the nitrides, against 79 K for guessing their median. In 11 temperatures of decomposition, many only bounds and none on Cu or Ni, it was off by 264 K (51%; +264 K), or 135 K (26%; +84 K) with graphite, against 66 K. Those figures count as 650 °C the 2 that didn't grow below that, and the 7 that didn't decompose (1 with graphite).", "Against the tabulated enthalpies of 26 whole reactions of 12 precursors (halides, carbonyls and RuO₄), for each molecule of precursor, the mean absolute error was 1.57 eV (47% of the mean size) in rev-vdW-DF2, 1.59 (47%) in r²SCAN+rVV10, 1.94 (57%) in optB88-vdW and 1.76 (52%) in RPBE. Every one was too far uphill in every method, so the methods' spread doesn't show this error. VASP repeated three of them in all but RPBE, and was a further 0.05 to 0.36 eV uphill (2% to 13% of the error). In rev-vdW-DF2, 93 differences between them of over 0.3 eV (5.1 on average) were 15% off, and 95% had the right sign. So rev-vdW-DF2 missed our pass mark (0.5 eV and 15%). For 3 that burn two precursors' ligands, the mean absolute error was 5.53 eV (8.9% of the mean size) in rev-vdW-DF2, 4.46 (7.1%) in r²SCAN+rVV10, 5.67 (9.1%) in optB88-vdW and 4.88 (7.8%) in RPBE. So rev-vdW-DF2 missed our pass mark (the same).", "Against 15 barriers of small molecules on Ru, Rh, Ir and NiAl, derived from measurements (three are those of functionals that match molecular beams, one of them RPBE), the mean absolute error was 0.41 eV (46% of the mean size) in rev-vdW-DF2, 0.50 (55%) in r²SCAN+rVV10, 0.35 (39%) in optB88-vdW and 0.16 (18%) in RPBE. On average rev-vdW-DF2 put the 7 from the gas 0.56 eV (77%) too low, the 5 splittings on the surface 0.29 eV (31%) too low and the 3 recombinations 0.28 eV (22%) too high. In rev-vdW-DF2, 29 differences between them of over 0.2 eV (0.87 on average) were 58% off, and 86% had the right sign. So rev-vdW-DF2 missed our pass mark (0.2 eV and 25%, with differences under 50% off and 85% right in sign). RPBE met it. Trends between faces are barely tested. No measured case had a halogen, a precursor or a large ligand, or was on Mo or a silicide.", "Against 9 binding energies of H, O and small molecules on Ru, Rh and Ir, derived from measurements, the mean absolute error was 0.33 eV (29% of the mean size) in rev-vdW-DF2, 0.49 (43%) in r²SCAN+rVV10, 0.33 (29%) in optB88-vdW and 0.29 (25%) in RPBE. In rev-vdW-DF2, all of them were too strong. RPBE's error is mostly that of NH₃ and two alkanes, which it binds too weakly or not at all. In rev-vdW-DF2, 7 differences between them of over 0.2 eV (0.61 on average) were 25% off, and 100% had the right sign. So rev-vdW-DF2 missed our pass mark (0.2 eV and 25%, with differences under 50% off and 85% right in sign). Trends between faces are barely tested. No measured case had a halogen, a precursor or a large ligand, or was on Mo or a compound."], "this_network": {"fragments": 104, "steps": {"with a saddle": 138, "with no saddle on their lowest proposed path": 1, "with an estimated top": 3}, "layers": 13}, "how_steps_are_given": "Each functional's list is the reaction energy and the barrier (electronic, in eV), and log10 of the rate constant per second at 200, 300 and 400 °C. All are for the bare face, and count from reactants that lie apart, so crowding changes them. A rate is the constant times each reactant's coverage, and a landing's is for one site at its dose's pressure. The bonds and the prefactor are rev-vdW-DF2's, and the prefactor goes with the electronic barrier at 300 °C. The lists of fastest steps rank only scissions, chosen transfers and desorption, and not additions or most other reverse steps, which may be faster.", "cycle": {"simulation": "rev-vdW-DF2's at 400 °C", "outcome": "self-limited growth", "its last cycle's balance for each Rh atom, to two figures, without traces but with side reactions, which an endless supply of gas can make huge": "Rh(acac)(cod)(g) + 740000 HCOOH(g) → Rh(s) + 730000 CO2(g) + 14000 CO(g) + 730000 H2(g) + 14000 H2O(g)", "route": "One closed route along that cycle's net flows, for one unit of Rh. Others run beside it, so its net reaction needn't be the balance.", "net": {"reaction": "Rh(acac)(cod)(g) + 11 HCOOH(g) → Rh(s) + 24 CO(g) + 41/2 H2(g)", "electronic energy, and free energy at 200, 300 and 400 °C with each gas at 1 bar, in eV": {"rev-vdW-DF2": [30.85, 3.7, -0.83, -5.39], "r²SCAN+rVV10": [33.75, 6.6, 2.07, -2.5], "optB88-vdW": [28.86, 1.72, -2.82, -7.38], "RPBE": [26.08, -1.07, -5.6, -10.16]}, "agreement": "The functionals disagree on the sign at 300 °C, where they differ by up to 7.67 eV, or 271% of its mean size.", "by_other_methods": {"about": "Enthalpy at 298 K, partly from measurement. The gases and the solid's free atoms are in each method, in Gaussians, with rev-vdW-DF2's vibrations. The atoms condense by their elements' measured enthalpies of sublimation (CRC Handbook, 2000), and a compound forms from its elements in rev-vdW-DF2. It has no spin–orbit coupling, whose lowering of a heavy atom would put deposition further downhill. No rate or simulation uses it. Against the tabulated enthalpies of 12 reductions of gaseous halides and oxides by H₂, the mean absolute error was 0.46 eV (20% of the mean size) in ωB97M-V, 0.55 (23%) in ωB97M(2) and 0.35 (15%) in CCSD(T). So ωB97M-V missed our pass mark (0.5 eV and 15%). On the 26 reactions by which the slabs' methods were checked, the mean absolute error was 0.72 eV (21% of the mean size) in ωB97M-V, 0.85 (25%) in ωB97M(2) and 0.32 (9.4%) in CCSD(T). On the 3 that burn ligands, the mean absolute error was 1.68 eV (2.7% of the mean size) in ωB97M-V, 1.68 (2.7%) in ωB97M(2) and 0.32 (2.1%) in CCSD(T) (on the 1 that gave a value). No scored case had Rh or Ir.", "enthalpy_at_25_°C_eV": {"CCSD(T)": 17.93, "ωB97M-V": 19.44, "ωB97M(2)": 19.09}}}, "doses": [{"dose": "Rh(acac)(cod)", "sum": "Rh(acac)(cod)(g) → Rh(s) + CCCHCHCC* + 2 CO(g) + 17/2 H2(g) + 5 C*", "steps": [{"step": "Rh(acac)(cod)(g) → Rh(acac)(cod)*", "rev-vdW-DF2": [-3.26, 0.0, 3.7, 3.6, 3.6], "r²SCAN+rVV10": [-4.0, 0.0, 3.7, 3.6, 3.6], "optB88-vdW": [-3.23, 0.0, 3.7, 3.6, 3.6], "RPBE": [0.02, 0.02, -2.8, -2.8, -2.7]}, {"step": "Rh(acac)(cod)* → Rh(cod)* + acac*", "rev-vdW-DF2": [-0.29, 0.53, 7.5, 8.6, 9.3], "r²SCAN+rVV10": [-0.17, 0.67, 6.0, 7.3, 8.2], "optB88-vdW": [-0.32, 0.43, 8.6, 9.5, 10.1], "RPBE": [-0.85, 0.0, 13.0, 13.1, 13.1], "bonds_at_the_saddle": "Rh–O 3.32 Å", "log10_prefactor": 13.2}, {"step": "Rh(cod)* → Rh(cyclo[CCH2CH2CHCHCH2CH2CH])* + H*", "rev-vdW-DF2": [-0.18, 0.39, 10.0, 10.3, 10.5], "r²SCAN+rVV10": [-0.38, 0.24, 11.6, 11.6, 11.7], "optB88-vdW": [0.01, 0.59, 7.9, 8.6, 9.1], "RPBE": [0.41, 0.97, 3.8, 5.2, 6.2], "bonds_at_the_saddle": "C–H 1.44 Å", "log10_prefactor": 13.7}, {"step": "Rh(cyclo[CCH2CH2CHCHCH2CH2CH])* → Rh* + cyclo[CCH2CH2CHCHCH2CH2CH]*", "rev-vdW-DF2": [0.19, 1.6, 3.7, 5.1], "r²SCAN+rVV10": [0.12, 1.14, 1.8, 3.9, 5.3], "optB88-vdW": [0.19, 1.1, 2.3, 4.3, 5.6], "RPBE": [0.47, 1.44, -1.3, 1.3, 3.1], "bonds_at_the_saddle": "Rh–C 2.63 Å", "log10_prefactor": 13.9}, {"step": "cyclo[CCH2CH2CHCHCH2CH2CH]* → cyclo[CCH2CH2CHCHCH2CHCH]* + H*", "rev-vdW-DF2": [-0.59, 0.08, 12.9, 12.9, 12.9], "r²SCAN+rVV10": [-0.67, 0.03, 13.0, 13.1, 13.1], "optB88-vdW": [-0.52, 0.16, 12.0, 12.2, 12.3], "RPBE": [-0.45, 0.19, 11.7, 11.9, 12.0], "bonds_at_the_saddle": "C–H 1.37 Å", "log10_prefactor": 13.6}, {"step": "cyclo[CCH2CH2CHCHCH2CHCH]* → cyclo[CCH2CH2CHCCH2CHCH]* + H*", "rev-vdW-DF2": [-0.23, 0.29, 11.1, 11.5, 11.7], "r²SCAN+rVV10": [-0.29, 0.28, 11.2, 11.5, 11.8], "optB88-vdW": [-0.19, 0.34, 10.6, 11.0, 11.4], "RPBE": [-0.14, 0.37, 10.3, 10.8, 11.2], "bonds_at_the_saddle": "C–H 1.59 Å", "log10_prefactor": 14.0}, {"step": "cyclo[CCH2CH2CHCCH2CHCH]* → cyclo[CCH2CHCHCCH2CHCH]* + H*", "rev-vdW-DF2": [-0.2, 0.37, 10.1, 10.6, 10.9], "r²SCAN+rVV10": [-0.26, 0.35, 10.3, 10.7, 11.0], "optB88-vdW": [-0.15, 0.45, 9.3, 9.9, 10.3], "RPBE": [0.0, 0.55, 8.2, 9.0, 9.5], "bonds_at_the_saddle": "C–H 1.39 Å", "log10_prefactor": 13.8}, {"step": "cyclo[CCH2CHCHCCH2CHCH]* → cyclo[CCH2CHCHCCHCHCH]* + H*", "rev-vdW-DF2": [-0.11, 0.54, 8.7, 9.5, 10.0], "r²SCAN+rVV10": [-0.18, 0.53, 8.9, 9.6, 10.1], "optB88-vdW": [-0.05, 0.62, 7.8, 8.7, 9.4], "RPBE": [-0.03, 0.63, 7.8, 8.7, 9.4], "bonds_at_the_saddle": "C–H 1.57 Å", "log10_prefactor": 14.2}, {"step": "cyclo[CCH2CHCHCCHCHCH]* → cyclo[CCHCHCHCCHCHCH]* + H*", "rev-vdW-DF2": [-0.14, 0.51, 9.0, 9.7, 10.2], "r²SCAN+rVV10": [-0.2, 0.5, 9.1, 9.8, 10.3], "optB88-vdW": [-0.08, 0.59, 8.1, 9.0, 9.6], "RPBE": [-0.05, 0.6, 8.0, 8.9, 9.5], "bonds_at_the_saddle": "C–H 1.55 Å", "log10_prefactor": 14.2}, {"step": "cyclo[CCHCHCHCCHCHCH]* → CHCHCCHCHCHCCH*", "rev-vdW-DF2": [-1.27, 0.71, 6.2, 7.5, 8.4], "r²SCAN+rVV10": [-1.43, 0.74, 5.9, 7.2, 8.1], "optB88-vdW": [-1.28, 0.74, 5.9, 7.2, 8.2], "RPBE": [-1.23, 0.77, 5.6, 7.0, 7.9], "bonds_at_the_saddle": "C–C 1.92 Å", "log10_prefactor": 13.8}, {"step": "acac* → CH3C(O)CHC(CH2)O* + H*", "rev-vdW-DF2": [-0.43, 0.29, 10.1, 10.4, 10.6], "r²SCAN+rVV10": [-0.61, 0.18, 11.2, 11.3, 11.4], "optB88-vdW": [-0.36, 0.39, 9.0, 9.5, 9.8], "RPBE": [-0.03, 0.65, 6.2, 7.2, 7.9], "bonds_at_the_saddle": "C–H 1.43 Å", "log10_prefactor": 12.9}, {"step": "CH3C(O)CHC(CH2)O* → CH2C(O)CHC(CH2)O* + H*", "rev-vdW-DF2": [-0.44, 0.26, 11.3, 11.6, 11.8], "r²SCAN+rVV10": [-0.57, 0.2, 12.0, 12.2, 12.3], "optB88-vdW": [-0.39, 0.34, 10.5, 10.9, 11.2], "RPBE": [-0.29, 0.38, 10.1, 10.6, 10.9], "bonds_at_the_saddle": "C–H 1.41 Å", "log10_prefactor": 13.9}, {"step": "CH2C(O)CHC(CH2)O* → CH2C(O)CHC(CH)O* + H*", "rev-vdW-DF2": [0.24, 0.77, 6.3, 7.6, 8.4], "r²SCAN+rVV10": [0.24, 0.81, 6.0, 7.2, 8.1], "optB88-vdW": [0.32, 0.86, 5.4, 6.8, 7.8], "RPBE": [0.25, 0.78, 6.3, 7.5, 8.4], "bonds_at_the_saddle": "C–H 1.61 Å", "log10_prefactor": 14.3}, {"step": "CHCHCCHCHCHCCH* → CHCHCCHCHCHCC* + H*", "rev-vdW-DF2": [0.21, 0.85, 5.4, 6.8, 7.8], "r²SCAN+rVV10": [0.11, 0.8, 5.8, 7.1, 8.1], "optB88-vdW": [0.27, 0.91, 4.7, 6.2, 7.3], "RPBE": [0.27, 0.9, 4.8, 6.3, 7.4], "bonds_at_the_saddle": "C–H 1.58 Å", "log10_prefactor": 14.2}, {"step": "CH2C(O)CHC(CH)O* → CH2C(O)CHC(C)O* + H*", "rev-vdW-DF2": [-0.04, 0.64, 8.2, 9.2, 9.9], "r²SCAN+rVV10": [-0.04, 0.69, 7.6, 8.7, 9.5], "optB88-vdW": [0.03, 0.71, 7.4, 8.6, 9.4], "RPBE": [-0.2, 0.48, 9.8, 10.6, 11.1], "bonds_at_the_saddle": "C–H 1.42 Å", "log10_prefactor": 14.8}, {"step": "CHCHCCHCHCHCC* → CHCCHCHCHCC* + CH*", "rev-vdW-DF2": [-0.53, 1.17, 2.0, 4.1, 5.5], "r²SCAN+rVV10": [-0.61, 1.2, 1.7, 3.8, 5.3], "optB88-vdW": [-0.42, 1.3, 0.6, 2.9, 4.5], "RPBE": [-0.49, 1.23, 1.3, 3.5, 5.0], "bonds_at_the_saddle": "C–C 1.65 Å", "log10_prefactor": 14.3}, {"step": "CH2C(O)CHC(C)O* → CH2C(O)CHCO* + C*", "rev-vdW-DF2": [-1.03, 0.89, 4.2, 5.8, 6.9], "r²SCAN+rVV10": [-1.3, 0.89, 4.2, 5.8, 6.9], "optB88-vdW": [-0.93, 0.95, 3.6, 5.3, 6.5], "RPBE": [-0.67, 1.0, 3.0, 4.8, 6.1], "bonds_at_the_saddle": "C–C 1.82 Å", "log10_prefactor": 13.6}, {"step": "CHCCHCHCHCC* → CCCHCHCHCC* + H*", "rev-vdW-DF2": [0.28, 0.92, 4.7, 6.2, 7.3], "r²SCAN+rVV10": [0.18, 0.88, 5.1, 6.5, 7.6], "optB88-vdW": [0.33, 0.98, 4.1, 5.7, 6.8], "RPBE": [0.34, 0.98, 4.1, 5.7, 6.9], "bonds_at_the_saddle": "C–H 1.58 Å", "log10_prefactor": 14.3}, {"step": "CCCHCHCHCC* → CCHCHCHCC* + C*", "rev-vdW-DF2": [-0.51, 1.48, -1.5, 1.2, 3.1], "r²SCAN+rVV10": [-0.55, 1.61, -2.9, 0.0, 2.1], "optB88-vdW": [-0.46, 1.43, -1.0, 1.6, 3.5], "RPBE": [-0.69, 1.08, 2.7, 4.7, 6.1], "bonds_at_the_saddle": "C–C 1.91 Å", "log10_prefactor": 14.2}, {"step": "CH2C(O)CHCO* → CHC(O)CHCO* + H*", "rev-vdW-DF2": [0.38, 0.96, 4.5, 6.1, 7.2], "r²SCAN+rVV10": [0.39, 1.02, 3.9, 5.6, 6.7], "optB88-vdW": [0.45, 1.05, 3.6, 5.3, 6.5], "RPBE": [0.35, 0.94, 4.8, 6.3, 7.3], "bonds_at_the_saddle": "C–H 1.59 Å", "log10_prefactor": 14.5}, {"step": "CHC(O)CHCO* → CC(O)CHCO* + H*", "rev-vdW-DF2": [0.04, 0.68, 7.7, 8.8, 9.6], "r²SCAN+rVV10": [0.02, 0.72, 7.3, 8.5, 9.3], "optB88-vdW": [0.1, 0.74, 7.0, 8.3, 9.1], "RPBE": [-0.12, 0.53, 9.3, 10.1, 10.7], "bonds_at_the_saddle": "C–H 1.46 Å", "log10_prefactor": 14.8}, {"step": "CC(O)CHCO* → OCCHCO* + C*", "rev-vdW-DF2": [-0.56, 0.8, 5.5, 7.0, 8.0], "r²SCAN+rVV10": [-0.67, 0.82, 5.3, 6.8, 7.9], "optB88-vdW": [-0.52, 0.84, 5.2, 6.7, 7.8], "RPBE": [-0.46, 0.9, 4.5, 6.1, 7.3], "bonds_at_the_saddle": "C–C 2.14 Å", "log10_prefactor": 14.0}, {"step": "CCHCHCHCC* → CCCHCHCC* + H*", "rev-vdW-DF2": [-0.16, 0.51, 8.7, 9.4, 9.9], "r²SCAN+rVV10": [-0.34, 0.38, 10.0, 10.5, 10.9], "optB88-vdW": [-0.03, 0.66, 7.1, 8.1, 8.8], "RPBE": [0.14, 0.81, 5.5, 6.7, 7.6], "bonds_at_the_saddle": "C–H 1.55 Å", "log10_prefactor": 13.9}, {"step": "OCCHCO* → CHCO* + CO*", "rev-vdW-DF2": [-0.97, 0.23, 11.4, 11.8, 12.1], "r²SCAN+rVV10": [-0.96, 0.31, 10.6, 11.2, 11.5], "optB88-vdW": [-0.96, 0.26, 11.1, 11.6, 11.9], "RPBE": [-1.18, 0.07, 13.0, 13.1, 13.1], "bonds_at_the_saddle": "C–C 1.78 Å", "log10_prefactor": 13.9}, {"step": "CHCO* → CO* + CH*", "rev-vdW-DF2": [-1.21, 0.3, 10.0, 10.5, 10.9], "r²SCAN+rVV10": [-1.34, 0.27, 10.3, 10.7, 11.1], "optB88-vdW": [-1.17, 0.36, 9.4, 10.0, 10.4], "RPBE": [-1.23, 0.3, 10.0, 10.5, 10.8], "bonds_at_the_saddle": "C–C 1.59 Å", "log10_prefactor": 13.1}, {"step": "CO* → CO(g)", "times": "2", "rev-vdW-DF2": [2.12, 2.12, -6.1, -2.3, 0.3], "r²SCAN+rVV10": [2.33, 2.33, -8.4, -4.2, -1.3], "optB88-vdW": [2.06, 2.06, -5.5, -1.8, 0.7], "RPBE": [1.66, 1.66, -1.3, 1.7, 3.7], "log10_prefactor": 16.3}, {"step": "CH* → C* + H*", "times": "2", "rev-vdW-DF2": [-0.2, 0.64, 7.6, 8.6, 9.3], "r²SCAN+rVV10": [-0.31, 0.61, 8.0, 9.0, 9.6], "optB88-vdW": [-0.14, 0.74, 6.7, 7.8, 8.7], "RPBE": [-0.11, 0.73, 6.7, 7.9, 8.7], "bonds_at_the_saddle": "C–H 1.39 Å", "log10_prefactor": 14.3}, {"step": "2 H* → H2*, with no saddle by assumption", "times": "17/2", "note": "Many starts of H2* fell apart as they relaxed on the learned potential PET-MAD, so the simulation lets it split and rejoin with no saddle, beside any path that has one. DFT didn't test that.", "reaction_energy_eV": {"rev-vdW-DF2": 0.99, "r²SCAN+rVV10": 1.2, "optB88-vdW": 0.89, "RPBE": 0.8}}, {"step": "H2* → H2(g)", "times": "17/2", "rev-vdW-DF2": [0.05, 0.05, 11.3, 11.2, 11.2], "r²SCAN+rVV10": [0.08, 0.08, 11.0, 11.0, 11.0], "optB88-vdW": [0.07, 0.07, 11.1, 11.1, 11.1], "RPBE": [-0.05, 0.0, 12.4, 12.1, 11.9], "log10_prefactor": 11.7}, {"step": "Rh* → Rh(s)", "reaction_energy_eV": {"rev-vdW-DF2": -0.83, "r²SCAN+rVV10": -0.84, "optB88-vdW": -0.76, "RPBE": -0.67}}]}, {"dose": "HCOOH", "sum": "CCCHCHCC* + 11 HCOOH(g) + 5 C* → 22 CO(g) + 12 H2(g)", "steps": [{"step": "CCCHCHCC* → CCHCHCC* + C*", "rev-vdW-DF2": [-0.12, 1.32, 0.1, 2.5, 4.2], "r²SCAN+rVV10": [-0.11, 1.41, -0.8, 1.7, 3.5], "optB88-vdW": [-0.09, 1.33, 0.0, 2.4, 4.1], "RPBE": [-0.21, 1.23, 1.1, 3.3, 4.9], "bonds_at_the_saddle": "C–C 1.92 Å", "log10_prefactor": 14.1}, {"step": "CCHCHCC* → CCHCHC* + C*", "rev-vdW-DF2": [-1.08, 0.86, 3.5, 5.0, 6.1], "r²SCAN+rVV10": [-1.31, 0.79, 4.2, 5.6, 6.6], "optB88-vdW": [-0.9, 0.99, 2.1, 3.8, 5.1], "RPBE": [-0.89, 0.99, 2.1, 3.9, 5.1], "bonds_at_the_saddle": "C–C 1.81 Å", "log10_prefactor": 12.5}, {"step": "CCHCHC* → CHCHC* + C*", "rev-vdW-DF2": [0.09, 1.32, -0.6, 1.8, 3.5], "r²SCAN+rVV10": [-0.02, 1.3, -0.4, 1.9, 3.6], "optB88-vdW": [0.11, 1.35, -0.9, 1.6, 3.3], "RPBE": [0.13, 1.38, -1.2, 1.3, 3.0], "bonds_at_the_saddle": "C–C 1.78 Å", "log10_prefactor": 13.4}, {"step": "HCOOH(g) → HCOOH*", "times": "11", "rev-vdW-DF2": [-0.79, 0.0, 5.1, 5.0, 5.0], "r²SCAN+rVV10": [-0.98, 0.0, 5.1, 5.0, 5.0], "optB88-vdW": [-0.82, 0.0, 5.1, 5.0, 5.0], "RPBE": [-0.17, 0.0, 3.3, 3.2, 3.1]}, {"step": "CHCHC* → C2H2* + C*", "rev-vdW-DF2": [-1.18, 0.28, 10.6, 11.0, 11.3], "r²SCAN+rVV10": [-1.29, 0.26, 10.9, 11.2, 11.5], "optB88-vdW": [-1.09, 0.41, 9.1, 9.8, 10.3], "RPBE": [-1.07, 0.4, 9.3, 10.0, 10.4], "bonds_at_the_saddle": "C–C 1.74 Å", "log10_prefactor": 13.5}, {"step": "HCOOH* → HCO* + OH*", "times": "11", "rev-vdW-DF2": [-0.73, 0.28, 8.7, 9.2, 9.5], "r²SCAN+rVV10": [-0.97, 0.15, 10.2, 10.4, 10.5], "optB88-vdW": [-0.7, 0.3, 8.6, 9.1, 9.4], "RPBE": [-0.29, 0.67, 4.6, 5.8, 6.6], "bonds_at_the_saddle": "C–O 1.61 Å", "log10_prefactor": 11.7}, {"step": "C2H2* → CHC* + H*", "rev-vdW-DF2": [0.09, 0.79, 6.3, 7.5, 8.4], "r²SCAN+rVV10": [-0.01, 0.75, 6.7, 7.9, 8.7], "optB88-vdW": [0.17, 0.86, 5.4, 6.9, 7.9], "RPBE": [0.16, 0.84, 5.7, 7.1, 8.1], "bonds_at_the_saddle": "C–H 1.54 Å", "log10_prefactor": 14.5}, {"step": "CHC* → CH* + C*", "rev-vdW-DF2": [-0.84, 1.13, 1.2, 3.2, 4.6], "r²SCAN+rVV10": [-0.97, 1.11, 1.4, 3.4, 4.8], "optB88-vdW": [-0.72, 1.21, 0.3, 2.5, 4.0], "RPBE": [-0.74, 1.21, 0.4, 2.5, 4.1], "bonds_at_the_saddle": "C–C 1.92 Å", "log10_prefactor": 13.1}, {"step": "OH* → H* + O*", "times": "11", "rev-vdW-DF2": [0.03, 0.86, 5.6, 6.9, 7.8], "r²SCAN+rVV10": [-0.03, 0.95, 4.7, 6.1, 7.2], "optB88-vdW": [0.06, 0.92, 5.0, 6.4, 7.4], "RPBE": [0.17, 0.95, 4.6, 6.1, 7.1], "bonds_at_the_saddle": "O–H 1.44 Å", "log10_prefactor": 14.5}, {"step": "CH* + O* → HCO*", "rev-vdW-DF2": [0.21, 1.26, -1.2, 1.2, 2.8], "r²SCAN+rVV10": [0.3, 1.4, -2.7, -0.1, 1.8], "optB88-vdW": [0.15, 1.17, -0.3, 1.9, 3.5], "RPBE": [0.12, 1.18, -0.4, 1.9, 3.4], "bonds_at_the_saddle": "C–O 2.04 Å", "log10_prefactor": 12.2}, {"step": "HCO* → CO* + H*", "times": "12", "rev-vdW-DF2": [-0.65, 0.51, 9.2, 10.0, 10.6], "r²SCAN+rVV10": [-0.66, 0.45, 9.8, 10.5, 11.0], "optB88-vdW": [-0.65, 0.56, 8.7, 9.6, 10.2], "RPBE": [-0.87, 0.5, 9.4, 10.1, 10.7], "bonds_at_the_saddle": "C–H 1.43 Å", "log10_prefactor": 14.5}, {"step": "C* + O* → CO*", "times": "10", "rev-vdW-DF2": [-0.24, 1.76, -6.1, -2.8, -0.5], "r²SCAN+rVV10": [-0.05, 1.95, -8.1, -4.5, -2.0], "optB88-vdW": [-0.37, 1.76, -6.1, -2.8, -0.5], "RPBE": [-0.64, 1.67, -5.1, -2.0, 0.2], "bonds_at_the_saddle": "C–O 1.87 Å", "log10_prefactor": 12.6}, {"step": "CO* → CO(g)", "times": "22", "values": "as above"}, {"step": "2 H* → H2*, with no saddle by assumption", "times": "12", "values": "as above"}, {"step": "H2* → H2(g)", "times": "12", "values": "as above"}]}]}, "competing_reactions": {"fastest_steps_of_each_reactant_and_ligand": {"Rh(acac)(cod)*": [{"step": "Rh(acac)(cod)* → Rh(cyclo[CCH2CH2CHCHCH2CH2CH])(acac)* + H*", "rev-vdW-DF2": [-0.65, 0.1, 12.7, 12.8, 12.8], "r²SCAN+rVV10": [-0.77, 0.08, 13.0, 12.9, 12.9], "optB88-vdW": [-0.56, 0.17, 12.0, 12.2, 12.3], "RPBE": [-0.36, 0.21, 11.6, 11.8, 11.9], "bonds_at_the_saddle": "C–H 1.44 Å", "log10_prefactor": 13.6}, {"step": "Rh(acac)(cod)* → Rh(cyclo[CH2CH2CHCHCH2CHCHCH])(acac)* + H*", "rev-vdW-DF2": [-0.25, 0.5, 8.8, 9.5, 10.0], "r²SCAN+rVV10": [-0.38, 0.47, 9.1, 9.7, 10.2], "optB88-vdW": [-0.12, 0.6, 7.7, 8.6, 9.2], "RPBE": [0.14, 0.79, 5.8, 7.0, 7.9], "bonds_at_the_saddle": "C–H 1.50 Å", "log10_prefactor": 13.9}, {"step": "Rh(acac)(cod)* → Rh(CH3C(O)CHC(CH2)O)(cod)* + H*", "rev-vdW-DF2": [-0.3, 0.57, 8.0, 8.7, 9.3], "r²SCAN+rVV10": [-0.35, 0.49, 8.8, 9.4, 9.9], "optB88-vdW": [-0.28, 0.64, 7.2, 8.1, 8.7], "RPBE": [-0.33, 0.88, 4.7, 6.0, 7.0], "bonds_at_the_saddle": "C–H 1.48 Å", "log10_prefactor": 13.7}, {"step": "Rh(acac)(cod)* → Rh(acac)(cod)(g)", "rev-vdW-DF2": [3.26, 3.26, -15.6, -9.4, -5.1], "r²SCAN+rVV10": [4.0, 4.0, -23.5, -15.9, -10.7], "optB88-vdW": [3.23, 3.23, -15.3, -9.2, -4.9], "RPBE": [-0.02, 0.0, 13.0, 13.1, 13.1], "log10_prefactor": 19.3}], "HCOOH*": [{"step": "acac* + HCOOH* → Hacac* + HCOO*", "rev-vdW-DF2": [-0.71, 0.0, 13.0, 13.1, 13.1], "r²SCAN+rVV10": [-0.8, 0.0, 13.0, 13.1, 13.1], "optB88-vdW": [-0.71, 0.0, 13.0, 13.1, 13.1], "RPBE": [-0.49, 0.02, 12.5, 12.4, 12.3], "bonds_at_the_saddle": "O–H 1.21 Å, O–H 1.22 Å", "log10_prefactor": 13.1}, {"step": "HCOOH* → HCOO* + H*", "rev-vdW-DF2": [-0.68, 0.4, 10.5, 11.0, 11.3], "r²SCAN+rVV10": [-0.82, 0.41, 10.4, 10.9, 11.2], "optB88-vdW": [-0.69, 0.41, 10.5, 10.9, 11.2], "RPBE": [-0.5, 0.46, 9.8, 10.4, 10.8], "bonds_at_the_saddle": "O–H 1.48 Å", "log10_prefactor": 14.5}, {"step": "HCOOH* → COOH* + H*", "rev-vdW-DF2": [-0.78, 0.22, 10.2, 10.4, 10.6], "r²SCAN+rVV10": [-1.0, 0.07, 11.8, 11.7, 11.7], "optB88-vdW": [-0.67, 0.32, 9.2, 9.6, 9.9], "RPBE": [-0.4, 0.56, 6.6, 7.4, 8.0], "bonds_at_the_saddle": "C–H 1.32 Å", "log10_prefactor": 12.4}, {"step": "HCOOH* → HCOOH(g)", "rev-vdW-DF2": [0.79, 0.79, 8.2, 9.5, 10.4], "r²SCAN+rVV10": [0.98, 0.98, 6.1, 7.8, 9.0], "optB88-vdW": [0.82, 0.82, 7.8, 9.2, 10.1], "RPBE": [0.17, 0.17, 13.0, 13.1, 13.1], "log10_prefactor": 16.4}], "acac*": [{"step": "acac* + HCOOH* → Hacac* + HCOO*", "values": "as above"}, {"step": "acac* → CH3C(O)CHC(CH2)O* + H*", "values": "as above"}], "cod*": [{"step": "cod* → cyclo[CH2CH2CHCHCH2CHCHCH]* + H*", "rev-vdW-DF2": [-0.54, 0.13, 12.2, 12.3, 12.3], "r²SCAN+rVV10": [-0.64, 0.08, 12.7, 12.7, 12.7], "optB88-vdW": [-0.49, 0.21, 11.4, 11.6, 11.8], "RPBE": [-0.41, 0.23, 11.1, 11.4, 11.6], "bonds_at_the_saddle": "C–H 1.36 Å", "log10_prefactor": 13.4}, {"step": "cod* → cyclo[CCH2CH2CHCHCH2CH2CH]* + H*", "rev-vdW-DF2": [-0.37, 0.37, 10.5, 10.9, 11.1], "r²SCAN+rVV10": [-0.52, 0.25, 11.7, 11.9, 12.0], "optB88-vdW": [-0.24, 0.53, 8.7, 9.4, 9.9], "RPBE": [-0.18, 0.58, 8.2, 9.0, 9.5], "bonds_at_the_saddle": "C–H 1.48 Å", "log10_prefactor": 14.1}, {"step": "cod* → cod(g)", "rev-vdW-DF2": [2.36, 2.36, -7.3, -2.9, 0.2], "r²SCAN+rVV10": [2.82, 2.82, -12.2, -6.9, -3.2], "optB88-vdW": [2.28, 2.28, -6.4, -2.1, 0.9], "RPBE": [0.3, 0.3, 13.0, 13.1, 13.1], "log10_prefactor": 17.9}]}, "the_precursor_alone": {"about": "One dose and purge of the precursor on the clean face at 400 °C, in rev-vdW-DF2's simulation.", "gases_given_off_less_taken_up_per_nm2": {"H2(g)": 8.9, "CO(g)": 2.0, "Rh(acac)(cod)(g)": -1.0}, "left_on_each_nm2": {"C*": 6.4, "CCCHCHCC*": 0.74, "CCHCHCC*": 0.068}, "one_of_its_routes": "Rh(acac)(cod)(g) → Rh(s) + CCCHCHCC* + 2 CO(g) + 17/2 H2(g) + 5 C*", "steps": [{"step": "Rh(acac)(cod)(g) → Rh(acac)(cod)*", "values": "as above"}, {"step": "Rh(acac)(cod)* → Rh(cod)* + acac*", "values": "as above"}, {"step": "Rh(cod)* → Rh(cyclo[CCH2CH2CHCHCH2CH2CH])* + H*", "values": "as above"}, {"step": "Rh(cyclo[CCH2CH2CHCHCH2CH2CH])* → Rh* + cyclo[CCH2CH2CHCHCH2CH2CH]*", "values": "as above"}, {"step": "cyclo[CCH2CH2CHCHCH2CH2CH]* → cyclo[CCH2CH2CHCHCH2CHCH]* + H*", "values": "as above"}, {"step": "cyclo[CCH2CH2CHCHCH2CHCH]* → cyclo[CCH2CH2CHCCH2CHCH]* + H*", "values": "as above"}, {"step": "cyclo[CCH2CH2CHCCH2CHCH]* → cyclo[CCH2CHCHCCH2CHCH]* + H*", "values": "as above"}, {"step": "cyclo[CCH2CHCHCCH2CHCH]* → cyclo[CCH2CHCHCCHCHCH]* + H*", "values": "as above"}, {"step": "cyclo[CCH2CHCHCCHCHCH]* → cyclo[CCHCHCHCCHCHCH]* + H*", "values": "as above"}, {"step": "cyclo[CCHCHCHCCHCHCH]* → CHCHCCHCHCHCCH*", "values": "as above"}, {"step": "acac* → CH3C(O)CHC(CH2)O* + H*", "values": "as above"}, {"step": "CH3C(O)CHC(CH2)O* → CH2C(O)CHC(CH2)O* + H*", "values": "as above"}, {"step": "CH2C(O)CHC(CH2)O* → CH2C(O)CHC(CH)O* + H*", "values": "as above"}, {"step": "CHCHCCHCHCHCCH* → CHCHCCHCHCHCC* + H*", "values": "as above"}, {"step": "CH2C(O)CHC(CH)O* → CH2C(O)CHC(C)O* + H*", "values": "as above"}, {"step": "CHCHCCHCHCHCC* → CHCCHCHCHCC* + CH*", "values": "as above"}, {"step": "CH2C(O)CHC(C)O* → CH2C(O)CHCO* + C*", "values": "as above"}, {"step": "CHCCHCHCHCC* → CCCHCHCHCC* + H*", "values": "as above"}, {"step": "CCCHCHCHCC* → CCHCHCHCC* + C*", "values": "as above"}, {"step": "CH2C(O)CHCO* → CHC(O)CHCO* + H*", "values": "as above"}, {"step": "CHC(O)CHCO* → CC(O)CHCO* + H*", "values": "as above"}, {"step": "CC(O)CHCO* → OCCHCO* + C*", "values": "as above"}, {"step": "CCHCHCHCC* → CCCHCHCC* + H*", "values": "as above"}, {"step": "OCCHCO* → CHCO* + CO*", "values": "as above"}, {"step": "CHCO* → CO* + CH*", "values": "as above"}, {"step": "CO* → CO(g)", "times": "2", "values": "as above"}, {"step": "CH* → C* + H*", "times": "2", "values": "as above"}, {"step": "2 H* → H2*, with no saddle by assumption", "times": "17/2", "values": "as above"}, {"step": "H2* → H2(g)", "times": "17/2", "values": "as above"}, {"step": "Rh* → Rh(s)", "values": "as above"}]}, "by_thermodynamics": {"about": "Each reactant's most favourable overall reaction by itself or with the film, whatever its rate, among the calculated solids and this network's gases, by rev-vdW-DF2's free energy at 300 °C.", "Rh(acac)(cod)": {"reaction": "Rh(acac)(cod)(g) → Rh(s) + 29/4 C(s) + CO2(g) + 19/4 CH4(g)", "electronic energy, and free energy at 200, 300 and 400 °C with each gas at 1 bar, in eV": {"rev-vdW-DF2": [-4.42, -7.87, -8.51, -9.13], "r²SCAN+rVV10": [-4.42, -7.87, -8.51, -9.14], "optB88-vdW": [-4.48, -7.93, -8.57, -9.19], "RPBE": [-4.36, -7.81, -8.45, -9.07]}, "agreement": "The functionals agree on the sign at 300 °C, where they differ by up to 0.12 eV, or 1% of its mean size."}, "HCOOH": {"reaction": "HCOOH(g) → 3/4 CO2(g) + 1/4 CH4(g) + 1/2 H2O(g)", "electronic energy, and free energy at 200, 300 and 400 °C with each gas at 1 bar, in eV": {"rev-vdW-DF2": [-0.48, -0.78, -0.84, -0.9], "r²SCAN+rVV10": [-0.51, -0.81, -0.87, -0.93], "optB88-vdW": [-0.5, -0.8, -0.86, -0.92], "RPBE": [-0.62, -0.92, -0.98, -1.04]}, "agreement": "The functionals agree on the sign at 300 °C, where they differ by up to 0.14 eV, or 16% of its mean size."}}, "decomposition_in_the_gas": {"method": "Single points in Gaussian bases in our DFT code, on PBE0-D3(BJ) structures, for the single steps that a search with the learned potential OrbMol-v2 found likeliest. Saddles have transition-state theory's rates, and bonds that break without one a ceiling, from rejoining at every collision. The rates are for 10 Pa of the vapour in 100 Pa of N2, and are forward ones alone, so less is lost where the products rejoin. Surfaces, chains and routes of several steps aren't counted, and can be far faster. Against 5 measured rates of silanes' and aluminium alkyls' eliminations at high pressure, the rates were off by a mean factor of 18.1 in ωB97M-V, 19.8 in PBE0-D3(BJ) and 86.0 in r²SCAN-D4. As free-energy barriers, in ωB97M-V, 8 differences between them of over 0.2 eV (0.68 on average) were 29% off, and 100% had the right sign. So ωB97M-V missed our pass mark (tenfold, with differences under 50% off and 85% right in sign). No transition metal's rate was checked, nor the slowing at low pressure. These rates aren't in the simulation.", "Rh(acac)(cod)": {"fastest_at_400_°C": "Rh(acac)(cod) → Rh(CH3)(cod) + CH3C(O)CHCO", "doubts": ["A cyclic diene can pass its hydrogens to the metal and on to another ligand, or lose them as H2, in several steps, which the total lacks."], "log10 of a ceiling on the calculated channels' forward rate per second at 200, 300 and 400 °C": {"ωB97M-V": [-12.1, -6.2, -2.0], "PBE0-D3(BJ)": [-12.2, -6.2, -2.1], "r²SCAN-D4": [-12.0, -6.1, -1.9], "ωB97M(2)": [-13.1, -7.0, -2.7], "CCSD(T)": [-12.6, -6.6, -2.4]}}, "HCOOH": {"fastest_at_400_°C": "HCOOH → H2O + CO", "log10 of the calculated channels' forward rate per second at 200, 300 and 400 °C": {"ωB97M-V": [-18.4, -13.1, -9.4], "PBE0-D3(BJ)": [-18.0, -12.8, -9.1], "r²SCAN-D4": [-16.7, -11.7, -8.2], "ωB97M(2)": [-18.3, -13.0, -9.3], "CCSD(T)": [-18.4, -13.1, -9.3]}}}}, "simulated_growth": {"about": "Simulated every 25 °C. Growth is the metal's atoms a nm² in the last cycle, and counts from 0.15. It's unlimited, as in chemical vapour deposition, if it's over 30 or if a dose of the precursor by itself still deposits over a quarter as much after 200 to 1,900 s of it, on the shared steps, which lack any traps or routes that this cycle's add. That deposit may then still be changing, by tenfold or more. What one reactant deposits otherwise is named at about that share, and etching is a net loss of the metal. Such rates assume an endless supply of gas. Self-limited growth needn't be saturated, since the cycle may clear the residues that stop a reactant by itself. A window is where growth is self-limited, the metal's share of the deposit is within 9 at.% of the film's, the precursor doesn't go on depositing with its residues, and no foreign solid is named. One is named only if it's favoured at the end of every dose (in unlimited growth, of the precursor's), among the elements and the incomplete set of compounds, nearly all binary, that were calculated. The face also has to hold over one atom a nm² of each of its foreign elements, even if only in whole ligands, so a solid may be favoured within a window too. Of several, the one that gains most for each of its atoms is named, though another may be more stable. Where the cycles swing, and no solid passes that test in all of them, one that passes it in over half of them is named. All four functionals put every checked deposition from a halide, a carbonyl or RuO4 too far uphill, by about half of its enthalpy's mean size, so a lack of growth, or etching, may be false even where they agree.", "doubt": "The precursor's carbon has no sink in the model's main runs, so any that stays shuts the face, and limits the growth by assumption. A lack of deposition by the precursor alone, or a window's upper end, is therefore no sign that it's stable. In the other limit, if its carbon can also become graphite with no barrier, which may be too easy, the precursor alone first goes on depositing at 275 °C in rev-vdW-DF2. Only bare C atoms and chains become graphite, so any other fragments can jam the face, and delay that by over 100 K. At 350 °C in r²SCAN+rVV10; 300 to 375 °C in optB88-vdW the cycles don't settle, but swing, and their mean is given. Such swings need the model's uniform layer, and may not be real. Whether rev-vdW-DF2 has a window rests on which adsorbates are assumed to crowd each other.", "rev-vdW-DF2": {"outcomes": {"50 to 325 °C": "no growth of Rh, with solid C favoured", "350 to 375 °C": "self-limited growth, with solid C favoured", "400 to 650 °C": "self-limited growth"}, "°C": [100, 150, 200, 250, 300, 350, 400], "Rh in a cycle": [0, 0, 0, 0, 0.016, 0.15, 0.75], "Rh from the precursor alone, with no sink for its carbon": [0, 0, 0, 0, 0, 0, 0], "Rh from the precursor alone, if its residues can form solids, and its carbon graphite, with no barrier": [0, 0.0052, 0, 0.043, 2.4, 7.3, 62], "C left in broken ligands by its first dose": [18, 17, 14, 14, 13, 12, 11], "at_325_°C_where_the_cycles_give_no_growth": {"left_on_each_nm2": {"C*": 6.7}, "most_limiting_step": "C* + O* → CO*, in the dose and purge of HCOOH. Its barrier on the bare face is 1.76 eV. Made ten times faster both ways, it raises the growth a few cycles later from 0.048 to 0.23, the most of 49 tried that pile up no residue. Over the last 20 of 200 more cycles the mean growth is 0.23 with that haste, and 0.048 without."}}, "r²SCAN+rVV10": {"outcomes": {"50 to 350 °C": "no growth of Rh, with solid C favoured", "375 to 425 °C": "self-limited growth, with solid C favoured", "450 to 650 °C": "self-limited growth"}, "°C": [100, 150, 200, 250, 300, 350, 400], "Rh in a cycle": [0, 0, 0, 0, 0.012, 0.1, 0.63], "Rh from the precursor alone, with no sink for its carbon": [0, 0, 0, 0, 0, 0, 0], "Rh from the precursor alone, if its residues can form solids, and its carbon graphite, with no barrier": [0, 0, 0, 0, 0.099, 2.2, 7.6], "still_changing_in_the_last_cycle": "300 °C", "where_the_layer_swings_from_cycle_to_cycle_so_that_the_last_ones'_mean_is_given": "350 °C", "C left in broken ligands by its first dose": [18, 20, 19, 16, 16, 15, 14], "at_350_°C_where_the_cycles_give_no_growth": {"left_on_each_nm2": {"C*": 6.4, "O*": 0.67}}}, "optB88-vdW": {"outcomes": {"50 to 300 °C": "no growth of Rh, with solid C favoured", "325 to 350 °C": "self-limited growth, with solid C favoured", "375 to 650 °C": "self-limited growth"}, "°C": [100, 150, 200, 250, 300, 350, 400], "Rh in a cycle": [0, 0, 0, 0, 0.051, 0.43, 1.3], "Rh from the precursor alone, with no sink for its carbon": [0, 0, 0, 0, 0, 0, 0], "Rh from the precursor alone, if its residues can form solids, and its carbon graphite, with no barrier": [0.0051, 0.0061, 0, 0, 2.8, 6.3, 43], "where_the_layer_swings_from_cycle_to_cycle_so_that_the_last_ones'_mean_is_given": "300 to 375 °C", "C left in broken ligands by its first dose": [19, 21, 16, 16, 16, 15, 15], "at_300_°C_where_the_cycles_give_no_growth": {"left_on_each_nm2": {"C*": 6.7}}}, "RPBE": {"outcomes": {"50 to 125 °C": "no growth of Rh", "150 °C": "no growth of Rh, with solid C favoured", "175 to 650 °C": "no growth of Rh"}, "°C": [100, 150, 200, 250, 300, 350, 400], "Rh in a cycle": [0, 0, 0, 0, 0, 0.011, 0.025], "Rh from the precursor alone, with no sink for its carbon": [0, 0, 0, 0, 0, 0, 0], "Rh from the precursor alone, if its residues can form solids, and its carbon graphite, with no barrier": [0, 0, 0, 0, 0, 0, 0], "C left in broken ligands by its first dose": [0.38, 0.33, 0.29, 0.26, 0.26, 0.27, 0.28], "at_400_°C_where_the_cycles_give_no_growth": {"left_on_each_nm2": {"O*": 0.69, "C*": 0.082}, "most_limiting_step": "Rh(acac)(cod)(g) → Rh(acac)(cod)*, in the dose and purge of Rh(acac)(cod). Its barrier on the bare face is 0.02 eV. Made ten times faster both ways, it raises the growth a few cycles later from 0.025 to 0.041, the most of 49 tried that pile up no residue. Over the last 20 of 200 more cycles the mean growth is 0.041 with that haste, and 0.025 without."}}, "rev-vdW-DF2, if every adsorbate crowds every other": {"50 to 550 °C": "no growth of Rh, with solid C favoured", "575 to 625 °C": "self-limited growth, with solid C favoured", "650 °C": "self-limited growth"}}, "one_simulated_cycle": {"about": "Cycle 7 of rev-vdW-DF2's simulation at 400 °C, on each nm². Only the largest amounts are given.", "doses": [{"dose": "Rh(acac)(cod)", "gases_given_off_less_taken_up": {"H2(g)": 6.5, "CO(g)": 1.5, "Rh(acac)(cod)(g)": -0.75}, "left_after_its_purge": {"C*": 6.5, "CCCHCHCC*": 0.54}}, {"dose": "HCOOH", "gases_given_off_less_taken_up": {"HCOOH(g)": -560000, "H2(g)": 550000, "CO2(g)": 550000, "CO(g)": 10000, "H2O(g)": 10000}, "left_after_its_purge": {"C*": 1.9}}]}, "simulated_window_up_to_400_°C": {"rev-vdW-DF2": "400 °C", "r²SCAN+rVV10": "none", "optB88-vdW": "375 to 400 °C", "RPBE": "none", "agreement": "The functionals disagree on whether there is one.", "rev-vdW-DF2, if every adsorbate crowds every other": "none", "what the precursor's own deposition leaves of each window if its carbon can also become graphite with no barrier": {"rev-vdW-DF2": "none", "optB88-vdW": "none"}, "caveat": "Within rev-vdW-DF2's window, a long dose of the precursor by itself favours solid C. It might go on decomposing on that solid, which the model can't show, so a real window may end far lower.", "solids_within_a_cycle": "At 400 °C rev-vdW-DF2 favours solid C after Rh(acac)(cod), by 0.64 eV an atom. The model keeps such atoms on top, for another dose to remove, so a real film may be less pure, or that solid.", "self-limited growth, without the window's other conditions": {"rev-vdW-DF2": "350 to 400 °C", "r²SCAN+rVV10": "375 to 400 °C", "optB88-vdW": "325 to 400 °C", "RPBE": "none"}}}